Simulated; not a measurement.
{"formula": "YScB12", "space_group": "P4/mmm", "property": "electric field gradients and quadrupole couplings", "method": {"name": "r²SCAN", "program": "dft", "known_error": "In our tests on 74 crystals, 83 quadrupole couplings of various elements lay typically 10% from the measured ones, and within 25% four times in five, though small ones can be far off."}, "notes": ["The gradients are for atoms at rest. Vzz is the tensor's principal value of largest size. A coupling is the size of eQVzz/h, for the isotope's tabulated quadrupole moment Q (Stone, IAEA, INDC(NDS)-0833, 2021). A site's number counts its element's sites in the structure's order."], "caution": "Some of these results are doubtful; see the notes after them.", "values": {"sites": {"Y": {"Vzz_1e21_V_per_m2": 0.06, "asymmetry": 0.0}, "Sc": {"Vzz_1e21_V_per_m2": -0.12, "asymmetry": 0.0, "isotope": "45Sc", "quadrupole_coupling_size_MHz": 0.624, "highest_NQR_line_MHz": 0.134}, "B1": {"Vzz_1e21_V_per_m2": -1.18, "asymmetry": 0.0, "Vzz_axis": "along c (towards a neighbouring B)", "isotope": "11B", "quadrupole_coupling_size_MHz": 1.16, "highest_NQR_line_MHz": 0.578}, "B2": {"Vzz_1e21_V_per_m2": -1.4, "asymmetry": 0.0, "Vzz_axis": "along c (towards a neighbouring B)", "isotope": "11B", "quadrupole_coupling_size_MHz": 1.37, "highest_NQR_line_MHz": 0.687}, "B3": {"Vzz_1e21_V_per_m2": -1.28, "asymmetry": 0.01, "Vzz_axis": "at right angles to c (towards a neighbouring B)", "isotope": "11B", "quadrupole_coupling_size_MHz": 1.26, "highest_NQR_line_MHz": 0.63}}}, "structure": {"cell": {"a": 4.076, "c": 8.146}, "sites": [["Y", "1a", 0, 0, 0], ["Sc", "1b", 0, 0, 0.5], ["B", "2h", 0.5, 0.5, 0.1], ["B", "2h", 0.5, 0.5, 0.401], ["B", "8t", 0.1989, 0.5, 0.2512]], "relaxed_in": "r²SCAN", "starting_structure": "a calculated one from the Alexandria database"}, "ground_state": {"method": "r²SCAN", "program": "dft", "energy_above_hull_meV_per_atom": 82, "magnetic_order": "none"}, "notes_on_the_results": {"notes": ["By Löwdin's projections, B1's p orbital along the axis of Vzz holds 0.93 electrons, and the two across it 0.80 each on average; B2's p orbital along the axis of Vzz holds 0.95 electrons, and the two across it 0.79 each on average; B3's p orbital along the axis of Vzz holds 0.94 electrons, and the two across it 0.80 each on average. These counts move charge from anions to cations, so they compare only between sites with like neighbours, and to about 0.03 electron. In our tests an imbalance of under 0.2 electron followed the gradient poorly.", "At Y and Sc, a coarser mesh of k-points may change the gradient by up to a quarter, or by 0.04 × 10²¹ V/m² where it is small."]}, "run_times": {"this_property": ["r²SCAN single point with electric field gradients (14 atoms, 1,352 k-points): 7 s on 16 vCPUs (AMD EPYC).", "r²SCAN single point with electric field gradients (14 atoms, 648 k-points): 8 s on 4 vCPUs (AMD EPYC).", "r²SCAN single point (14 atoms, 800 k-points): 10 s on 4 vCPUs (AMD EPYC).", "Together these used 3.1 vCPU-minutes."]}}